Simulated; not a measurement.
{"molecule": "GaH(NMe2)", "what": "The cross section and rate for the ionisation of (dimethylamido)hydridogallium by electrons, with its polarisability, in the gas", "formula": "C2H7GaN", "ligands": {"NMe2": "dimethylamido"}, "about": "Each species is calculated as one molecule in vacuum, in its lowest form found. Molecules are chosen to fill series, and some have never been made.", "series": ["The ions of MH(NMe2), in the gas", "The ions of Ga(NMe2)X, in the gas", "The ions of GaHX, in the gas", "The ions of GaHₙ(NMe2), in the gas", "The ions of GaH₂₋ₙ(NMe2)ₙ, in the gas", "The ions of GaH(NMe2)ₙ, in the gas"], "method": {"structure": "The lowest form found of the neutral, a doublet, from starts that the learned potential OrbMol-v2 proposed. It was relaxed in ωB97X-D3(BJ), in PySCF.", "cross_section": "The binary-encounter-Bethe (BEB) model of Kim and Rudd (Phys. Rev. A 50, 3954), a formula with no fitted constant, on the binding and kinetic energies of Hartree–Fock orbitals from PySCF 2.15.1. Those are in def2-TZVP. The level with the largest share (99%) of the orbital that ωB97X-D3(BJ)'s ion lacks is moved to ωB97M-V's vertical ionisation energy, as is any that lies above that, and the others keep Hartree–Fock's energies, which are often too deep. The rates depend strongly on those levels, so they're rougher than the peak. It's the total over all the ions that a collision gives, but leaves out excitation followed by autoionisation. Orbitals of like energies are listed together. Atoms beyond Ne have that basis uncontracted, and SBKJC core potentials, after Huo and Kim (Chem. Phys. Lett. 319, 576). Ionisation from those cores is left out.", "on_G₀W₀'s_levels": "The same sum, on ωB97X-D3(BJ)'s orbitals in that basis, with their binding energies from PySCF's G₀W₀ (density-fitted, by analytic continuation), and with no level moved. Each estimates a band of the photoelectron spectrum, without spin–orbit coupling, though beyond about 20 eV a real band often breaks up into satellites. Levels that DFT puts deeper than 40 eV only keep DFT's energies, and are marked so. A level's make-up is Löwdin's, in the free atoms' orbitals. Each spin has levels of its own, which only roughly stand for the ion's multiplets.", "dipole_and_polarisability": "ωB97M-V without its VV10 term, in PySCF, with all electrons in x2c-TZVPPall and diffuse functions. The polarisability is the electronic part alone, from the dipole in small static fields."}, "checks_against_measurements": ["On 13 measured peak cross sections of main-group molecules (etchants, CO2 and halides of Si, Ga, Ge and Sn), BEB on Hartree–Fock's levels is off by a mean of 1.54 Å² (20.6%), and it misses the limits that were set beforehand (20% in values, 50% in their differences, and 85% of those with the right sign). Its mean signed error is -9.8%, and its largest is 3.71 Å². Its differences between related molecules are 38% off, and 10 of the 11 that are clearly not zero have the right sign. On those 13, BEB on G₀W₀'s levels is off by 22.7%, and misses the limits too. On 7 more (alcohols, oxides of nitrogen and C2H2), which are too few to judge, the two are off by 12.5% and 20.6%, or 16.1% and 19.5% with a rough value for SiMe4.", "The rates, and the cross sections away from the peak, aren't checked.", "On 240 measured photoelectron bands up to 20 eV, of 50 small closed-shell molecules with no metal (matched in order), G₀W₀ is off by a mean of 0.24 eV (1.6%) and at most 1.0 eV, which passes the limit of 3% that was set beforehand. On 58 measured first bands of closed shells, many with heavy atoms, G₀W₀ is off by a mean of 0.15 eV (1.3%) and at most 0.5 eV, which passes the limit of 3% that was set beforehand. Radicals' aren't checked.", "On 16 measured polarisabilities (of hydrides, halides, three metallocenes and OsO4), ωB97M-V is off by a mean of 0.31 Å³ (3.6%), which passes the limit of 6% that was set beforehand, as do its trends. It had no case like this one, so this counts as unchecked."], "vertical_ionisation_energy_eV": {"ωB97M-V": 7.74, "PBE0-D3(BJ)": 7.75, "r²SCAN-D4": 7.85, "B2GP-PLYP-D3(BJ)": 7.69, "CCSD(T)": 7.7}, "Hartree–Fock_orbitals_[binding_eV,kinetic_eV,electrons]": [[8.3, 21.9, 1, "moved to the ionisation energy"], [9.3, 40.6, 2], [11.6, 33.4, 1], [12.3, 36.7, 1], [13.9, 31.9, 3], [14.6, 27.5, 2], [14.7, 23.6, 1], [16.2, 34.4, 2], [16.7, 26.6, 2], [17.6, 29.3, 2], [22.5, 42.8, 2], [25.7, 37.7, 2], [31.1, 239.0, 2], [31.6, 350.9, 8], [32.6, 156.7, 2], [122.8, 166.8, 6], [178.8, 88.6, 2], [305.9, 436.0, 4], [422.7, 601.9, 2]], "BEB_cross_section_Å²": {"8 eV": 0.0392, "10 eV": 0.445, "12 eV": 1.02, "15 eV": 2.08, "20 eV": 4.46, "30 eV": 7.86, "50 eV": 10.7, "70 eV": 11.2, "100 eV": 10.9, "200 eV": 8.79, "500 eV": 5.34, "1000 eV": 3.32}, "its_peak": {"eV": 74, "Å²": 11.3}, "BEB_rate_coefficient_for_Maxwellian_electrons_m³_per_s": {"kT = 2 eV": {"value": 5.5e-16, "with_the_methods'_highest_and_lowest_ionisation_energies": [5.3e-16, 5.6e-16]}, "kT = 3 eV": {"value": 3.3e-15, "with_the_methods'_highest_and_lowest_ionisation_energies": [3.2e-15, 3.4e-15]}, "kT = 5 eV": {"value": 1.8e-14, "with_the_methods'_highest_and_lowest_ionisation_energies": [1.7e-14, 1.8e-14]}, "kT = 10 eV": {"value": 8.3e-14, "with_the_methods'_highest_and_lowest_ionisation_energies": [8.2e-14, 8.3e-14]}}, "on_G₀W₀'s_levels": {"G₀W₀_levels_[binding_eV,kinetic_eV,electrons,make-up]": [[7.9, 24.6, 1, "52% Ga 4p, 25% Ga 4s"], [8.5, 41.8, 2, "68% N 2p"], [11.0, 39.0, 1, "35% H 1s, 28% N 2p"], [11.6, 40.6, 1, "35% H 1s, 30% N 2p"], [13.2, 34.3, 2, "53% C 2p, 32% H 1s"], [13.3, 27.0, 1, "35% H 1s, 29% Ga 4s"], [13.9, 25.2, 1, "37% H 1s, 29% Ga 4s"], [13.9, 28.2, 2, "59% C 2p, 38% H 1s"], [15.1, 36.1, 2, "48% C 2p, 29% N 2p"], [15.5, 27.1, 2, "52% C 2p, 25% H 1s"], [16.3, 30.5, 2, "35% C 2p, 26% N 2p"], [20.1, 48.8, 2, "30% H 1s, 22% C 2s"], [22.9, 42.6, 2, "47% C 2s, 32% H 1s"], [25.9, 347.5, 10, "98% Ga 3d"], [27.5, 59.5, 2, "43% N 2s, 24% C 2s"], [104.8, 165.6, 6, "100% Ga 3p", "DFT's"], [155.7, 87.9, 2, "99% Ga 3s", "DFT's"], [280.0, 435.5, 4, "99% C 1s", "DFT's"], [391.8, 601.4, 2, "100% N 1s", "DFT's"]], "BEB_cross_section_Å²": {"8 eV": 0.0191, "10 eV": 0.541, "12 eV": 1.18, "15 eV": 2.45, "20 eV": 5.15, "30 eV": 8.89, "50 eV": 11.9, "70 eV": 12.5, "100 eV": 12.1, "200 eV": 9.73, "500 eV": 5.91, "1000 eV": 3.68}, "its_peak": {"eV": 72, "Å²": 12.5}, "BEB_rate_coefficient_for_Maxwellian_electrons_m³_per_s": {"kT = 2 eV": 6.4e-16, "kT = 3 eV": 3.9e-15, "kT = 5 eV": 2e-14, "kT = 10 eV": 9.4e-14}, "agreement": "Its first level, at 7.86 eV, is 2% above ωB97M-V's vertical ionisation energy. Its peak is 11% above that on Hartree–Fock's levels, and its rate at kT = 3 eV is 16% above theirs."}, "in_ωB97M-V": {"dipole_moment_D": 0.7, "mean_polarisability_Å³": 10.8}, "atoms_in_ωB97X-D3(BJ)_Å": "Ga 0.000 0.000 0.000; H -0.747 -0.493 1.317; C 0.937 2.450 -1.249; N 0.279 1.803 -0.134; C -0.151 2.735 0.889; H 0.275 3.176 -1.741; H 1.242 1.712 -1.995; H 1.836 2.993 -0.923; H 0.701 3.292 1.306; H -0.862 3.471 0.488; H -0.641 2.205 1.710", "run_times": ["ωB97X-D3(BJ) relaxations of a neutral species, with its vibrations, and its single points in four functionals and with spin–orbit coupling, and its ions at that structure, its Hartree–Fock orbitals and its dipole in small fields, in PySCF (11 atoms): 928 s on 4 vCPUs (AMD EPYC).", "ωB97X-D3(BJ) single points of a neutral and its cation, with the neutral's Hartree–Fock orbitals and G0W0 levels, in PySCF (11 atoms): 85 s on 4 vCPUs (AMD EPYC)."]}